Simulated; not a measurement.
{"formula": "Sc3Pd4", "space_group": "R-3", "property": "plasma frequency and Fermi velocity", "method": {"name": "r²SCAN", "program": "The DFT code and BoltzTraP2 26.3.1", "known_error": "In our tests on 28 metals, its plasma frequencies missed the measured ones by 13% in the median and were mostly too high, most of all in the magnets Fe and FeSn, at 1.7 and 2.6 times the measured."}, "notes": ["BoltzTraP2 interpolated the bands from 1128 irreducible k-points. The sums over the Fermi surface are at 300 K, without spin–orbit coupling. The plasma frequency is Drude's, unscreened. All electrons are taken to have one mean free path λ, which isn't calculated. Correlations that make electrons heavier are left out."], "structure": {"cell": {"a": 12.356, "c": 5.535}, "sites": [["Sc", "18f", 0.0405, 0.215, 0.2283], ["Pd", "3a", 0, 0, 0], ["Pd", "3b", 0, 0, 0.5], ["Pd", "18f", 0.0478, 0.2599, 0.7147]], "relaxed_in": "r²SCAN", "starting_structure": "a calculated one, made by putting other elements into a structure from the Materials Project or the Crystallography Open Database and relaxing it with the learned potential PET-OMat"}, "values": {"plasma_frequency_eV": 3.1, "rms_fermi_velocity_1e5_m_per_s": 3.77, "resistivity_times_mean_free_path_1e-16_ohm_m2": 20.6, "lowest_plasma_frequency_eV": 3.0, "highest_plasma_frequency_eV": 3.15, "resistivity_times_mean_free_path_along_best_axis_1e-16_ohm_m2": 20.4, "resistivity_times_mean_free_path_along_worst_axis_1e-16_ohm_m2": 20.9}, "ground_state": {"method": "r²SCAN", "program": "dft", "energy_above_hull_meV_per_atom": 0, "magnetic_order": "none"}, "notes_on_the_results": {"notes": ["The plasma frequency is 3.15 eV in the ab plane and 3.00 along c, with a root mean square of 3.10. On their own k-mesh, these sums have 0.45 states per eV and atom at the Fermi level.", "The resistivity times λ is 20.4 × 10⁻¹⁶ Ω m² in the ab plane and 20.9 along c, with a harmonic mean of 20.6."]}, "run_times": {"this_property": ["r²SCAN single point with band energies, 8 runs (14 atoms, 200 k-points): from 13 s (bands at 62 k-points) to 37 s (bands at 320 k-points) on 16 vCPUs (AMD EPYC), summing to 3.8 min.", "BoltzTraP2, band interpolation and Boltzmann transport, 4 runs (14 atoms, 7 bands): from 4 s (62 irreducible k-points) to 9 s (1,128 irreducible k-points) on 4 vCPUs (AMD EPYC), summing to 21 s.", "Together these used 62 vCPU-minutes."]}}